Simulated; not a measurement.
{"formula": "Nb2AuIn", "space_group": "I4/mmm", "property": "electric field gradients and quadrupole couplings", "method": {"name": "r²SCAN", "program": "dft", "known_error": "These runs use's own PAW data, which differ from the ground state's."}, "notes": ["The gradients are for atoms at rest. Vzz is the tensor's principal value of largest size. A coupling is the size of eQVzz/h, for the isotope's tabulated quadrupole moment Q (Stone, IAEA, INDC(NDS)-0833, 2021).", "Spin–orbit coupling is left out, which can move the gradients at and beside Au and In. In our tests it moved some heavy elements' by next to nothing, and Bi's in Bi₂Se₃ by over half."], "caution": "Some of these results are doubtful; see the notes after them.", "values": {"sites": {"Nb": {"Vzz_1e21_V_per_m2": 3.34, "asymmetry": 0.0, "isotope": "93Nb", "quadrupole_coupling_size_MHz": 25.8, "highest_NQR_line_MHz": 4.3}, "Au": {"Vzz_1e21_V_per_m2": -25.7, "asymmetry": 0.0, "Vzz_axis": "along c", "isotope": "197Au", "quadrupole_coupling_size_MHz": 339, "highest_NQR_line_MHz": 170}, "In": {"Vzz_1e21_V_per_m2": -14.0, "asymmetry": 0.0, "isotope": "115In", "quadrupole_coupling_size_MHz": 261, "highest_NQR_line_MHz": 43.5}}}, "structure": {"cell": {"a": 4.014, "c": 9.048}, "sites": [["Nb", "4d", 0, 0.5, 0.25], ["Au", "2a", 0, 0, 0], ["In", "2b", 0, 0, 0.5]], "relaxed_in": "r²SCAN", "starting_structure": "a calculated one from the Alexandria database"}, "ground_state": {"method": "r²SCAN", "program": "dft", "energy_above_hull_meV_per_atom": 17, "magnetic_order": "none"}, "notes_on_the_results": {"notes": ["By Löwdin's projections in the DFT code, Au's d orbitals hold 9.50 electrons, and dxy + dx²−y² − (dxz + dyz)/2 − dz² is +0.03, with z along the axis of Vzz. These counts move charge from anions to cations, so they compare only between sites with like neighbours, and to about 0.03 electron. A positive imbalance makes Vzz more positive, but uneven p orbitals, which aren't counted, often outweigh it.", "The gradient at Au is less sure than the known error says. Those of linear gold(I) were 11 to 38% too small, and those of square-planar gold(III) up to 1.9 mm/s off, most of all where the measured one is near zero.", "At Nb and In, a coarser mesh of k-points may change the gradient by up to a quarter, or by 0.04 × 10²¹ V/m² where it is small."]}, "run_times": {"this_property": ["r²SCAN single point with electric field gradients (4 atoms, 16,000 k-points): 64 s on 4 vCPUs (Intel Xeon).", "r²SCAN single point with electric field gradients on a coarser k-mesh as a check (4 atoms, 5,400 k-points): 28 s on 4 vCPUs (Intel Xeon).", "r²SCAN single point (4 atoms, 3,200 k-points): 21 s on 4 vCPUs (AMD EPYC).", "Together these used 7.5 vCPU-minutes."]}}